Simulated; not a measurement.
{"formula": "LaAgAl3", "space_group": "I4mm", "property": "optical response and colour of a metal", "method": {"name": "r²SCAN", "program": "dft", "known_error": "In our tests on 21 metals, its reflectance near 633 nm missed the measured one by 4 percentage points in the median, but by 19 to 28 in copper, TiN and AuAl₂, and in an earlier test by 38 in VN."}, "notes": ["The spectrum is that of independent particles, without local fields or spin–orbit coupling. The free electrons' damping isn't calculated, but taken as 0.1 eV. The transitions between bands are smeared by 0.1 eV, and their lifetimes, which would smooth peaks and dips, are left out.", "A reflectance is a flat surface's at normal incidence, and the colour is that of its mirror reflection in daylight. They and ε are means over polarisations. The film is free-standing and has that mean ε, and the sunlight is AM1.5G. The sphere is far smaller than the wavelength, and a value for a range is a mean over photon energy.", "r²SCAN puts the filled d bands of Ag too high, so any transitions from them begin too low, in a true metal by some tenths of an eV. r²SCAN misplaces the f levels of La, so the transitions from or to them are unreliable.", "The lowest plasmon is taken as the first energy at which ε₁ rises through zero with an ε₂ under 2, or under 5 if that zero is sharp. The strongest peak of energy loss can lie far higher. Over 8 eV ε₁ often grazes zero, so the plasmon can be many eV wide, and another zero could have counted. Its energy hasn't been tested against measurement."], "structure": {"cell": {"a": 4.362, "c": 11.077}, "sites": [["La", "2a", 0, 0, 0], ["Ag", "2a", 0, 0, 0.364], ["Al", "2a", 0, 0, 0.5938], ["Al", "4b", 0, 0.5, 0.238]], "relaxed_in": "r²SCAN", "starting_structure": "a guess, made by putting other elements into another crystal's structure, and relaxing or resizing it with learned potentials"}, "values": {"unscreened_plasma_energy_of_free_electrons_eV": 4.04, "least_unscreened_plasma_energy_over_polarisations_eV": 3.6, "polarisation_of_plasmon_and_onset": "across c", "lowest_plasmon_eV": 12.99, "interband_onset_eV": null, "reflectance_percent": {"450 nm": 56, "550 nm": 58, "633 nm": 60, "650 nm": 60}, "permittivity_at_633_nm": {"ε1": -3.6, "ε2": 27}, "interband_ε2": {"0.5 eV": 22, "0.75 eV": 52, "1 eV": 36, "1.25 eV": 33, "1.5 eV": 27, "2 eV": 25, "3 eV": 15, "5 eV": 7.2}, "plasmonic_quality_−ε1/ε2_at_633_nm": 0.14, "colour_CIELAB": {"L*": 81, "a*": 1, "b*": 2, "C*": 2}, "sunlight_absorbed_by_an_opaque_piece_percent": 40, "daylight_through_a_10_nm_film_percent": 20, "width_of_hyperbolic_range_eV": 0.0, "absorption_of_a_small_sphere_in_water_um2_per_um3": {"400 to 700 nm": 13, "700 to 1350 nm": 4.5}, "mean_interband_ε2_from_800_to_2500_nm": 37}, "ground_state": {"method": "r²SCAN", "program": "dft", "energy_above_hull_meV_per_atom": 0, "magnetic_order": "none"}, "notes_on_the_results": {"notes": ["The free electrons' plasma energy is 4.04 eV (4.2 across c and 3.6 along c). The plasmon is given for light polarised across c, where the crystal conducts best. That polarisation's ε₁ first rises through zero at 0.51 eV, but with an ε₂ of 33 that is too damped to count as a plasmon. The lowest zero that is sharp, or has little loss, is the plasmon at 12.99 eV.", "Up to 8 eV, the mean ε₂ of the transitions between bands has a local peak of 54 at 0.7 eV. For light polarised across c, the ε₂ of the transitions between bands is already over 1 at 0.3 eV, the lowest energy that is looked at, so no onset is given. A clear window, in which it stays under 1 just above the plasmon, is looked for only where the plasmon lies under 5 eV.", "At 633 nm, by axis, ε is −6.0 + 30i across c and 1.2 + 19i along c. Depending on the polarisation, it reflects 64% across c and 52% along c, a contrast of 12 points.", "The absorption of a small sphere of it in water has no strong, clear peak between 0.5 and 5 eV, but rises to 74 μm² per μm³ by 5 eV. The sphere's plasmon needs ε₁ near −3.5 and a small ε₂.", "From 1.77 eV to 2.89 eV, ε₁ is negative for one polarisation and positive for another, and that is the widest of several such stretches. But to count as hyperbolic it has to be larger in size than ε₂ in both, and no such range is 0.05 eV wide. Within that stretch it comes nearest at 2.20 eV, where ε is −7.0 + 24i across c and 1.7 + 18i along c."]}, "run_times": {"this_property": ["r²SCAN single point with independent-particle optics (5 atoms, 576 k-points, 43 empty bands): 8.1 min on 4 vCPUs (AMD EPYC)."]}}